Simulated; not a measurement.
{"formula": "Cu(NO3)2", "space_group": "Pmn2_1", "property": "pair of antisites", "of": {"defect": "N and O on each other's sites", "ends_as": "another defect, in which an exchanged atom lies far from the site that it was given", "charge": 0}, "method": {"name": "r²SCAN supercell, relaxed in a fixed cell", "program": "dft", "known_error": "It wasn't checked against measurement; in our tests larger cells changed it by up to 0.52 eV, and may change it by more where the two atoms aren't neighbours or leave their sites."}, "notes": ["Two nearby atoms of unlike elements, from among N and O, were exchanged in an antiferromagnetic supercell of 72 atoms that repeats every 9.8 Å, and all atoms were relaxed in the fixed cell.", "Only the neutral defect was calculated, though in a crystal with a gap a charged one may cost less.", "An element's sites are numbered in the order in which the structure lists them.", "The remaining notes are on the crystal's structure and ground state.", "r²SCAN can choose the wrong magnetic order, or give one to a crystal that really has none."], "caution": "Some of these results are doubtful; see the notes after them.", "values": {"energy_to_exchange_two_nearby_atoms_eV": 4.23}, "structure": {"cell": {"a": 11.124, "b": 5.077, "c": 8.361}, "sites": [["Cu", "4b", 0.249, 0.2259, 0], ["N", "2a", 0, 0.2296, 0.0412], ["N", "2a", 0, 0.7812, 0.4735], ["N", "4b", 0.2105, 0.23, 0.67], ["O", "2a", 0, 0.0483, 0.9463], ["O", "2a", 0, 0.6658, 0.6002], ["O", "4b", 0.0962, 0.332, 0.0951], ["O", "4b", 0.096, 0.8489, 0.401], ["O", "4b", 0.2015, 0.3799, 0.7896], ["O", "4b", 0.2118, 0.3202, 0.5339], ["O", "4b", 0.2182, 0.9838, 0.6949]], "relaxed_in": "r²SCAN", "starting_structure": "a calculated one from the Materials Project"}, "ground_state": {"method": "r²SCAN", "program": "dft", "energy_above_hull_meV_per_atom": 0, "magnetic_order": "antiferromagnetic"}, "notes_on_the_results": {"notes": ["The cheapest pair that stays exchanged is N1–O7 (3.56 Å), whose exchange takes 4.23 eV.", "The exchanged O ends 0.8 Å and the exchanged N ends 1.3 Å from the site that it was given, so the energy is that of what the swap turns into, and not of a plain pair of antisites. The distances that shorten by 0.4 Å or more, to under 3.6 Å, are 1 N–O from 2.74 to 1.14 Å, 1 Cu–O from 2.95 to 1.92 Å, 1 Cu–O from 3.19 to 2.63 Å, 1 Cu–O from 4.74 to 3.57 Å, 1 N–O from 3.17 to 2.59 Å, 1 O–O from 3.54 to 2.57 Å and 20 more, which may include new bonds. In all, 3 O and 1 N move by 0.8 to 1.4 Å.", "The crystal's gap in r²SCAN is 1.41 eV, and the swap leaves 2.0 electrons in it, about 0.4 eV above the valence band.", "A learned potential (PET-OMat) finds the crystal itself ready to distort, which may be its own error, so DFT started from the undistorted crystal. Other minima weren't looked for, and one may be lower. Also relaxed: N3–O3 (3.63 Å), 0.37 eV higher; N3–O5 (1.26 Å), 2.62 eV higher; N2–O4 (1.27 Å), 2.68 eV higher; N1–O3 (1.27 Å), 2.68 eV higher; N2–O7 (3.22 Å), 3.15 eV higher; N1–O5 (3.17 Å), 3.16 eV higher; N2–O5 (3.75 Å), 3.18 eV higher; N3–O4 (3.23 Å), 3.28 eV higher; N3–O7 (3.83 Å), 3.80 eV higher; N3–O7 (4.19 Å), 3.80 eV higher; N2–O5 (4.02 Å), 3.82 eV higher; N1–O7 (3.98 Å), 3.85 eV higher; and 21 more. N3–O7 (1.27 Å), N3–O6 (1.23 Å), N1–O1 (1.21 Å) and N2–O2 (1.21 Å) don't count, since on relaxing one of the two atoms goes back to its own site. But the exchange of N3–O6 (1.23 Å) then leaves another defect, with an atom of N 2.5 Å from the nearest N site. That takes only about 3.1 eV, on the relaxation's k-points and with no further check, so the crystal may disorder more easily than its swap suggests. The relaxation kept any symmetry that the pair has, which may be all that stops its atoms from going back.", "The remaining notes are on the crystal's structure and ground state.", "Without a U, the gap in r²SCAN of a compound with moments on an open d shell can be several times too narrow."]}, "run_times": {"this_property": ["The learned potential PET-OMat, relaxations of a supercell with an antisite pair, 2 runs (72 atoms): 82 s (6 defect positions) and 4.8 min (32 defect positions) on 16 vCPUs.", "r²SCAN relaxation in a fixed cell, 40 runs (72 atoms, 8 k-points, spin-polarised): from 49 s (7 steps) to 7.9 min (38 steps) on 16 vCPUs (AMD EPYC), summing to 82 min.", "r²SCAN single point, 7 runs (spin-polarised): from 14 s (36 atoms, 16 k-points) to 87 s (72 atoms, 16 k-points) on 16 vCPUs (AMD EPYC), summing to 6.1 min.", "r²SCAN relaxation in a fixed cell, unconverged (72 atoms, 8 k-points, spin-polarised, 62 steps): 11 min on 16 vCPUs (AMD EPYC).", "Together these used 28 vCPU-hours.", "Its runs, timed or not, include those on the perfect crystal."]}}